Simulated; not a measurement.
{"formula": "Sb3Se4", "space_group": "R-3m", "property": "one free layer's structure and bands, and the energy to peel it off the crystal", "method": {"name": "r²SCAN+rVV10", "program": "dft", "known_error": "In our tests its exfoliation energies lay within the wide scatter of measurements for three crystals and 35% under the one measurement for a fourth, and of gapless layers only graphene has been compared, whose work function it put 0.3 eV too low."}, "notes": ["The layer's values leave out spin–orbit coupling.", "The shortest contact between the crystal's layers is Se–Se.", "The layer was relaxed with about 14 Å of vacuum between its images, keeping its symmetry, and wasn't tested for distortions or unstable vibrations. Its cell is converged to about 0.3% by its stress, with any steps made between relaxations in fixed cells.", "The space group and the ground state are the bulk crystal's, as are the sizes of the errors in the later notes, though their warnings about the method hold for the layer too."], "structure": {"free_layer": {"layer_group_in_its_standard_setting": "p-3m1", "cell": {"a": 4.186, "b": 4.186, "gamma": 120.0}, "columns": ["element", "x", "y", "height_Å"], "atoms": [["Sb", 0.6667, 0.3333, -3.507], ["Sb", 0.0, 0.0, 0.0], ["Sb", 0.3333, 0.6667, 3.507], ["Se", 0.0, 0.0, -4.884], ["Se", 0.3333, 0.6667, -1.61], ["Se", 0.6667, 0.3333, 1.61], ["Se", 0.0, 0.0, 4.884]], "relaxed_in": "r²SCAN+rVV10"}, "bulk_crystal": {"cell": {"a": 4.199, "c": 37.201}, "sites": [["Sb", "3a", 0, 0, 0], ["Sb", "6c", 0, 0, 0.4272], ["Se", "6c", 0, 0, 0.1311], ["Se", "6c", 0, 0, 0.2902]], "relaxed_in": "r²SCAN+rVV10", "starting_structure": "a guess, made by putting other elements into another crystal's structure, and relaxing or resizing it with learned potentials"}}, "values": {"exfoliation_energy_meV_per_Å2": 19.9, "exfoliation_energy_meV_per_atom": 43, "layer_band_gap_eV": 0.0, "layer_states_at_fermi_level_per_eV_per_atom": 0.45, "layer_work_function_eV": 4.62, "layer_magnetic_order": "none", "layer_thickness_between_outermost_nuclei_Å": 9.77, "layer_strain_when_freed_percent": -0.3, "layer_spacing_in_the_crystal_Å": 12.4, "shortest_contact_between_layers_Å": 3.59}, "ground_state": {"method": "r²SCAN+rVV10", "program": "dft", "energy_above_hull_meV_per_atom": 103, "magnetic_order": "none"}, "run_times": {"this_property": ["r²SCAN+rVV10 single point, 5 runs (7 atoms, 1,014 k-points): 15 to 22 s each on 16 vCPUs (AMD EPYC), summing to 90 s.", "r²SCAN+rVV10 single point, 2 runs (7 atoms, 169 k-points, cell with vacuum): 9 to 14 s each on 4 vCPUs (AMD EPYC).", "r²SCAN+rVV10 relaxation in a fixed cell, 3 runs (7 atoms, 169 k-points, cell with vacuum): from 8 s (4 steps) to 10 s (6 steps) on 16 vCPUs (AMD EPYC), summing to 26 s.", "r²SCAN+rVV10 single point with band energies (7 atoms, 169 k-points, bands at 100 k-points, cell with vacuum): 14 s on 16 vCPUs (AMD EPYC).", "Together these used 36 vCPU-minutes."]}}